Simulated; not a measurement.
{"formula": "Ga2O3", "space_group": "C2/m", "property": "point defect", "of": {"defect": "Ir on Ga's site", "site": ["Ga", "4i", 0.3413, 0, 0.1855]}, "method": {"name": "HSE06 supercell at one k-point, with the atoms relaxed from where r²SCAN left them after a search in PBEsol, and corrected for its size, with r²SCAN's changes of energy in a larger supercell of 160 atoms", "program": "VASP 6.6.1, with our DFT code for the band gap and the permittivities, and pydefect 0.10.1 for the correction", "known_error": "This sort of defect wasn't checked systematically, but donors' levels deeper than 0.1 eV were 0.3 eV from measured ones on average, and anion vacancies' 0.5 eV; those tests had no larger supercell and no relaxation in the hybrid. This method failed a later check on impurities of many sorts, though it would have passed without the cases in Ge. It missed 11 of 52 measured levels, and we allowed at most a fifth. With each missed one put at a band edge, it was off by 17% of the gap on average, and a guess of mid-gap by 24%. That leaves out 54 more, which it hadn't settled or hadn't been run for. Of the 33 in hosts other than Ge it missed 2, and was off by 9%, against that guess's 24%."}, "notes": ["Where Ir has a partly filled d or f shell, its levels are less sure, since its starting structures and spins are r²SCAN's, and a hybrid too can misplace such a shell.", "The remaining notes are on the crystal's structure and ground state.", "The gap in r²SCAN is typically 20 to 30% too narrow, by our tests."], "caution": "Some of these results are doubtful; see the notes after them.", "values": {"host_band_gap_eV": 4.21, "stable_charges": [2, 1, 0], "transition_levels": [{"charges": "+2/+1", "above_valence_band_eV": 0.92, "below_conduction_band_eV": 3.29}, {"charges": "+1/0", "above_valence_band_eV": 2.22, "below_conduction_band_eV": 1.99}], "capture_of_a_carrier": {"charge_before": 0, "captures": "hole", "zero_phonon_line_eV": 2.22, "relaxation_energy_eV": 0.73, "mean_phonon_energy_meV": 79, "huang_rhys_factor": 9.3, "classical_barrier_to_nonradiative_capture_eV": 0.76, "emission_peak_if_radiative_eV": 1.49, "emission_width_at_300_K_eV": 0.59}}, "measured": ["Measured on Ga2O3 (C2/m): defect level below the conduction band 2.25 eV (single crystal, for Ir, deep donor, Ir3+/Ir4+, Ga(II) site, optical threshold, photoinduced IR absorption)."], "structure": {"cell": {"a": 12.255, "b": 3.039, "c": 5.808, "beta": 103.81}, "sites": [["Ga", "4i", 0.0905, 0, 0.2948], ["Ga", "4i", 0.3413, 0, 0.1855], ["O", "4i", 0.1642, 0, 0.6092], ["O", "4i", 0.1733, 0, 0.0635], ["O", "4i", 0.4963, 0, 0.7562]], "relaxed_in": "r²SCAN", "starting_structure": "a measured one from the Crystallography Open Database"}, "ground_state": {"method": "r²SCAN", "program": "our DFT code", "energy_above_hull_meV_per_atom": 0, "magnetic_order": "none"}, "notes_on_the_results": {"notes": ["Charges from +4 to −2 were calculated, in a supercell of 80 atoms whose images lie 9.5 Å apart. There, at one mean-value k-point, away from Γ, VASP relaxed 84 defect structures with PBEsol, and then, with r²SCAN, the best at each charge that the defect held. A relaxation stops, often at its first step in the second functional, once it is predicted to gain under 4 meV more in the first or 8 meV in the second, and that gain is counted. One that runs out of steps may have up to 50 meV left. The size correction (after Kumagai and Oba) uses a static permittivity of 10.0 to 12.4 by axis. Each of two sites of Ga had its own search through the charges. The numbers here are for the site Ga2, on which the defect costs least in r²SCAN, to within 0.1 eV, in mid-gap.", "VASP then relaxed the perfect cell and five of the defect's structures in HSE06, on the same lattice. The perfect cell's atoms moved by up to 0.01 Å, which gained 0.03 eV, and the defect's structures were given the same moves beforehand. The valence-band top is the perfect cell's highest level, moved by r²SCAN's step from its k-point to the true top. The gap of 4.21 eV is HSE06's by our DFT code on r²SCAN's structure, plus the 0.03 eV by which relaxing widened it at the cell's k-point.", "With r²SCAN, VASP also relaxed the states that are stable or nearly so in a larger supercell, of 160 atoms whose images lie 12.2 Å apart, and corrected them likewise. That changed their energies by −0.02 eV at +2, −0.03 eV at +1 and −0.03 eV at 0. HSE06 wasn't run in that cell, and its energies at those charges are given the same changes.", "As the Fermi level rises through the gap, the defect's charge goes from +2 to +1, then 0. (+2/+1) lies 0.92 eV above the valence-band top and 3.29 eV below the conduction-band bottom. (+1/0) lies 2.22 eV above the valence-band top and 1.99 eV below the conduction-band bottom. No negative state was found to be stable in the gap.", "Counting from the valence-band top, the study from r²SCAN's energies, in HSE06's gap of 4.18 eV on r²SCAN's structure, has (+2/+1) at 1.25 eV; (+1/0) at 2.43 eV.", "At a charge of 0, it has 6 O at 2.03 to 2.07 Å, where Ga had 6 O at 1.94 to 2.08 Å. At a charge of +1, with one unpaired electron and 76% of the atoms' spin on one Ir, it has 6 O at 1.96 to 2.04 Å, where Ga had 6 O at 1.94 to 2.08 Å. At a charge of +2, with two unpaired electrons and 64% of the atoms' spin on one Ir, it has 6 O at 1.93 to 2.03 Å, where Ga had 6 O at 1.94 to 2.08 Å.", "The defect's own relaxation in HSE06 gained 0.31 eV at +4, 0.23 eV at +3, 0.06 eV at +2, 0.03 eV at +1 and 0.03 eV at 0.", "At a charge of 0 the defect can capture a hole from the valence-band top, which frees 2.22 eV. The atoms then move, by 1.1 amu^½ Å in mass-weighted distance, and give 0.73 eV to phonons, so the emission peaks at 1.49 eV. Of that relaxation, 0.36 eV is the correction for the cell's size, mostly for the ions' polarisation beyond it. The motion and its forces are only those within the cell. By the forces that set off that motion, the phonons' mean energy is 79 meV, and so the Huang–Rhys factor is 9.3. That makes the band 0.57 eV wide at half its height in the cold, and 0.59 eV at 300 K. The two states' parabolas cross 0.76 eV up, which is the classical barrier to capture without light. Any error in HSE06's gap passes into these energies. Stiff modes rule the phonons' mean energy, so the Huang–Rhys factor is a lower bound. In our one test, HSE06 put the emission of C in GaN 0.6 eV too low.", "The levels on the other site are only for information, and are from r²SCAN's energies in the first supercell, counted from HSE06's valence-band top. On Ga1 it costs 1.94 eV more in mid-gap, and has (+3/+2) at 0.70 eV; (+2/+1) at 1.65 eV; (+1/0) at 2.86 eV.", "Each charge's spin was chosen in PBEsol, at a k-point that splits degenerate levels, so a higher one may be the true one. An electron that might trap itself beside it wasn't sought. Only the nearest neighbours are listed, so longer bonds may be left out. An element's sites are numbered in the order in which the structure lists them.", "HSE06 often makes so wide a gap too narrow, by a few tenths of an eV or, in the widest, by over 2 eV, so levels may lie further from one edge or both than is given, and one just inside the true gap may be missed."]}, "run_times": {"this_property": ["Our DFT code, r²SCAN single point (10 atoms, 96 k-points): 14 s on 4 vCPUs (Intel Xeon).", "Our DFT code, HSE06 single point with band energies (10 atoms, 72 k-points, bands at 5 k-points): 32 s on 16 vCPUs (Intel Xeon).", "Our DFT code, r²SCAN single point with band energies (10 atoms, 200 k-points, bands at 4 k-points): 5 s on 4 vCPUs (Intel Xeon).", "Our DFT code, r²SCAN DFPT Γ-point phonons, permittivity and Born charges with their ground state (10 atoms, 96 k-points, 96-point k-mesh for the density and further k-points of its own for the field's response): 20 s on 16 vCPUs (Intel Xeon).", "pydefect, finite-size charge corrections, 99 runs: 2 to 3 s each on 4 vCPUs, summing to 3.8 min.", "Its runs, timed or not, include those on the perfect crystal, and the semilocal search for the defect's structures."]}}